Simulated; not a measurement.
{"formula": "BaCaO2", "space_group": "Pnma", "property": "elastic stiffness", "method": {"name": "r²SCAN, from the stresses under strains of about 1% with the atoms relaxed, at 0 K", "program": "dft", "known_error": "In our tests of r²SCAN on semiconductors and insulators without moments, the bulk modulus was typically 6% from the measured one (167 crystals), and the shear modulus 4%, mostly too high (57)."}, "notes": ["The constants are the independent ones, in Voigt's notation, with x along a and y in the plane of a and b.", "The first three moduli are a polycrystal's, as Hill's means of Reuss's and Voigt's bounds, and they give the sound speeds and the Debye temperature. The hydrostatic bulk modulus is a single crystal's, in the limit of zero pressure. The minimum conductivity is Cahill's estimate of what vibrations alone would carry in the same solid fully disordered, at high temperature, and isn't the crystal's.", "An elastically stable crystal can still have unstable vibrations.", "The remaining notes are on the crystal's structure and ground state.", "The gap in r²SCAN is typically 20 to 30% too narrow, by our tests."], "structure": {"cell": {"a": 6.256, "b": 3.713, "c": 12.127}, "sites": [["Ba", "4c", 0.0896, 0.25, 0.1421], ["Ca", "4c", 0.413, 0.25, 0.8926], ["O", "4c", 0.1561, 0.25, 0.752], ["O", "4c", 0.2158, 0.25, 0.4817]], "relaxed_in": "r²SCAN", "starting_structure": "a calculated one from the Materials Project"}, "values": {"bulk_modulus_GPa": 83.5, "shear_modulus_GPa": 38.8, "young_modulus_GPa": 101, "poisson_ratio": 0.3, "elastically_stable": true, "elastic_constants_GPa": {"C11": 169, "C12": 52.3, "C13": 41.3, "C22": 129, "C23": 55.0, "C33": 158, "C44": 25.4, "C55": 43.9, "C66": 31.0}, "density_g_per_cm3": 4.94, "hydrostatic_bulk_modulus_GPa": 83.3, "bulk_modulus_bounds_GPa": [83.3, 83.7], "shear_modulus_bounds_GPa": [37.0, 40.6], "universal_anisotropy_index": 0.49, "bulk_over_shear_modulus": 2.15, "young_moduli_along_x_y_z_GPa": [145, 101, 133], "linear_compressibilities_along_x_y_z_per_TPa": [3.55, 4.7, 3.76], "longitudinal_sound_speed_km_per_s": 5.23, "transverse_sound_speed_km_per_s": 2.8, "mean_sound_speed_km_per_s": 3.13, "debye_temperature_K": 358, "minimum_lattice_thermal_conductivity_W_per_m_K": 0.89}, "ground_state": {"method": "r²SCAN", "program": "dft", "energy_above_hull_meV_per_atom": 59, "magnetic_order": "none"}, "run_times": {"this_property": ["r²SCAN relaxation in a fixed cell for the elastic constants, 6 runs (16 atoms, 64 k-points): from 8 s (4 steps) to 13 s (5 steps) on 16 vCPUs (AMD EPYC), summing to 60 s.", "r²SCAN relaxation in a fixed cell for the elastic constants (16 atoms, 64 k-points, 3 steps): 67 s on 4 vCPUs (AMD EPYC 7R43).", "Together these used 20 vCPU-minutes."]}}